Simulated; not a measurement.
{"formula": "V3W(PO4)6", "space_group": "P1", "property": "band gap and magnetic moments under pressure", "method": {"name": "r²SCAN+U (U = 1 eV on V and 3 eV on W), from cells of slightly less and more volume with the shape and atoms relaxed, at 0 K", "program": "dft", "known_error": "In our tests of r²SCAN on nine mostly stiff crystals without moments, the gap's dE/d ln V was on average 1.0 eV from the measured one and its dE/dP 7 meV per GPa, though a soft crystal's error per GPa can be many times that, and those tests say nothing of a magnet's slopes."}, "notes": ["The slopes leave out spin–orbit coupling, which can change them.", "The remaining notes are on the crystal's structure and ground state.", "r²SCAN+U can choose the wrong magnetic order, or give one to a crystal that really has none.", "A U can give moments to a compound with one d electron that really has none, as it does the metal SrVO₃, and VO₂, whose ions really pair.", "With a U, an order of the d orbitals can distort a crystal far more than it really does."], "caution": "Some of these results are doubtful; see the notes after them.", "structure": {"cell": {"a": 8.383, "b": 8.405, "c": 8.706, "alpha": 90.58, "beta": 118.34, "gamma": 119.71}, "sites": [["V", "1a", 0, 0, 0], ["V", "1a", 0.0002, 0.4972, 0.5109], ["V", "1a", 0.5724, 0.28, 0.8621], ["W", "1a", 0.567, 0.7779, 0.3551], ["P", "1a", 0.0553, 0.3837, 0.1762], ["P", "1a", 0.0745, 0.1786, 0.691], ["P", "1a", 0.5014, 0.8866, 0.6927], ["P", "1a", 0.5037, 0.1099, 0.1779], ["P", "1a", 0.7863, 0.6042, 0.6864], ["P", "1a", 0.7931, 0.669, 0.1845], ["O", "1a", 0.0403, 0.1968, 0.1594], ["O", "1a", 0.0422, 0.1622, 0.8493], ["O", "1a", 0.0665, 0.4393, 0.35], ["O", "1a", 0.105, 0.3639, 0.6552], ["O", "1a", 0.26, 0.1659, 0.7202], ["O", "1a", 0.2818, 0.5495, 0.2097], ["O", "1a", 0.2929, 0.7285, 0.6717], ["O", "1a", 0.296, 0.0961, 0.1346], ["O", "1a", 0.4697, 0.9144, 0.2101], ["O", "1a", 0.4931, 0.8403, 0.5139], ["O", "1a", 0.5308, 0.0825, 0.7154], ["O", "1a", 0.534, 0.1202, 0.02], ["O", "1a", 0.6167, 0.446, 0.7135], ["O", "1a", 0.6269, 0.4756, 0.0274], ["O", "1a", 0.6432, 0.7212, 0.2014], ["O", "1a", 0.6523, 0.634, 0.5023], ["O", "1a", 0.6971, 0.8971, 0.8531], ["O", "1a", 0.699, 0.2684, 0.3568], ["O", "1a", 0.8569, 0.0033, 0.5124], ["O", "1a", 0.8855, 0.3908, 0.0074], ["O", "1a", 0.917, 0.5434, 0.6575], ["O", "1a", 0.9239, 0.6537, 0.369], ["O", "1a", 0.941, 0.8303, 0.1441], ["O", "1a", 0.948, 0.7963, 0.8371]], "relaxed_in": "r²SCAN+U (U = 1 eV on V and 3 eV on W)", "starting_structure": "a calculated one from the Materials Project"}, "values": {"gap_slope_with_pressure_meV_per_GPa": null, "gap_slope_with_log_volume_eV": null, "least_direct_gap_slope_with_log_volume_eV": null, "log_moment_slope_with_log_volume": null, "hydrostatic_bulk_modulus_GPa": null}, "ground_state": {"method": "r²SCAN+U", "program": "dft", "energy_above_hull_meV_per_atom": 1, "band_gap_eV": 1.12, "band_gap_with_spin_orbit_eV": 1.11, "magnetic_order": "ferromagnetic", "kind_of_order_is_decided_in_this_method": false}, "notes_on_the_results": {"notes": ["Under pressure the structure rearranges, with atoms moving by up to 0.13 Å, so the numbers that follow may be far off, and don't count as results. With 2% less and more volume (steps of 0.02 in ln V), and the shape and atoms relaxed, in the same magnetic order, the pressure changes by +0.99 and −1.12 GPa, which is a bulk modulus of 52.8 GPa. Each 1% of volume changes a by 0.35%, b by 0.27% and c by 0.38%, and the angles too. The r²SCAN+U gap changes by −83 meV when squeezed and by −1 meV when stretched. Those make no single slope. The squeezed side alone gives a dE/d ln V of 4.16 eV and the stretched side −0.04, and neither counts as a result. The least direct gap changes by −74 meV when squeezed and by +16 meV when stretched. Those make no single slope. The squeezed side alone gives a dE/d ln V of 3.72 eV and the stretched side 0.82, and neither counts as a result. The integral of the spin density's size, which is 0.11 μB per atom, changes by −0.79% when squeezed and by +0.84% when stretched, so d ln m/d ln V is 0.41. The net moment doesn't change.", "Its elastic constants didn't settle whether the structure is mechanically stable, and these results are for it with its symmetry kept.", "The remaining notes are on the crystal's structure and ground state.", "The crystal's relaxation began in space group R3 with 34 atoms in the primitive cell, and didn't keep that symmetry."]}, "run_times": {"this_property": ["r²SCAN+U relaxation in a fixed cell, 9 runs (68 atoms, 60 k-points, spin-polarised): from 16 min (7 steps) to 31 min (13 steps) on 16 vCPUs (AMD EPYC), summing to 3.3 h.", "r²SCAN+U relaxation in a fixed cell, 2 runs (68 atoms, 60 k-points, spin-polarised): 19 min (6 steps) and 26 min (13 steps) on 16 vCPUs (AMD EPYC).", "r²SCAN+U single point, 3 runs (34 atoms, spin-polarised): from 2.0 min (108 k-points) to 2.7 min (5×5×5 k-mesh) on 16 vCPUs (AMD EPYC), summing to 6.9 min.", "r²SCAN+U single point with band energies, 3 runs (34 atoms, spin-polarised): from 2.6 min (108 k-points, bands at 52 k-points) to 2.7 min (108 k-points, bands at 55 k-points) on 16 vCPUs (AMD EPYC), summing to 7.9 min.", "Together these used 69 vCPU-hours."]}}